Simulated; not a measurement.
{"step": "TaCl* → Ta* + Cl*", "covered_by": "I*, 4 in the cell, or 2.9 a nm²", "face": "Al₃Ta(110)", "about": "Part of a network of reactions for the thermal atomic layer deposition of Al3Ta on itself. The slab was cut from the crystal at rev-vdW-DF2's lattice (a = 3.846, c = 8.550 Å), and is 8.1 Å thick, with its lowest 57% of atoms held and Al outermost. In rev-vdW-DF2 it had the lowest surface energy of 23 endings of 9 low-index faces that aren't polar, each in its smallest cell, at chemical potentials midway between those of the film's equilibria with its two neighbouring solids. In rev-vdW-DF2's tests of this slab with Cl, CO and an adatom, a finer k-mesh than the energies' moved an energy of adsorption by up to 0.01 eV (0.7%), a wider cell (where the site was the same) by 0.01 eV (0.6%), and more held layers by 0.04 eV (2.3%), where the percentages are of those energies' mean size.", "method": "Plane-wave PAW DFT in our DFT code. rev-vdW-DF2 made the structures and vibrations, from starts that learned potentials proposed, and r²SCAN+rVV10, optB88-vdW and RPBE are single points on those structures. optB88-vdW is close kin to rev-vdW-DF2, so their agreement shows little. RPBE has no dispersion, so it binds large fragments too weakly, to the slab and to each other. A star marks what is adsorbed. Energies are electronic, with no zero-point energy unless they say so. PET-MAD ran with D3 dispersion. The slab is Al66Ta18, with its lowest 48 atoms held, in a cell of 1.40 nm² by 25 Å, with a dipole correction. Its k-mesh is 2×2 shifted for structures and 3×3 for energies, which are extrapolated from a Gaussian smearing of 0.2 eV. Each energy had a search for lower electronic states. rev-vdW-DF2's also tested for a magnet, and the other methods have spin only where it found one. In a bond or a structure the slab's atoms are marked (s) and the layer's (l), and z is from the slab's highest atom under the layer alone. Atoms count as bonded within 1.22 times the sum of their covalent radii plus 0.1 Å, and hollows of different stacking aren't told apart. Wavenumbers are with the slab held still, so by the reduced mass the stretch of a bond to one of its atoms is too low, by up to about half where that atom is much the lighter. The layer is held still too, so the stretch of a heavy atom's bond to one of its light atoms can be several times too low. The layer's copies are spectators, and whatever the equation names is added to them. Every structure has that same count, which stay whole on the slab but are arranged anew, and its energy is taken against the layer alone, as its own search arranged it, which needn't be the lowest way. What is added can squeeze the spectators into the rest of a small cell, which can cost more than on a wide face at this coverage. Only a metal atom that is added, bare or in a complex, may bond to spectators, and not if one of its ligands is their like. Any other bond to one counts as another species, and so as another step. Whether such a layer would form, or last at a process's temperature, isn't tested here. Each reactant and product is at its lowest found, in a cell of its own with the whole layer.", "the_layer_alone_in_rev-vdW-DF2": {"copies_by_their_bonds": {"I to 2 Al": 4}}, "search": "The learned potential PET-MAD began 18 scans and 40 guesses with the bonds half made, tried tops in 64 further arrangements of the spectators, and refined the lowest. DFT tried 3 of its lowest paths, and a lower one may exist. Moves between sites, of the spectators too, are taken to be faster than the step.", "known_errors": ["Against 15 barriers of small molecules on Ru, Rh, Ir and NiAl, derived from measurements (three are those of functionals that match molecular beams, one of them RPBE), the mean absolute error was 0.41 eV (46% of the mean size) in rev-vdW-DF2, 0.50 (55%) in r²SCAN+rVV10, 0.35 (39%) in optB88-vdW and 0.16 (18%) in RPBE. On average rev-vdW-DF2 put the 7 from the gas 0.56 eV (77%) too low, the 5 splittings on the surface 0.29 eV (31%) too low and the 3 recombinations 0.28 eV (22%) too high. In rev-vdW-DF2, 29 differences between them of over 0.2 eV (0.87 on average) were 58% off, and 86% had the right sign. So rev-vdW-DF2 missed our pass mark (0.2 eV and 25%, with differences under 50% off and 85% right in sign). RPBE met it. Trends between faces are barely tested. No measured case had a halogen, a precursor or a large ligand, or was on Mo or a silicide.", "In all 26 whole reactions that were checked against tabulated enthalpies (of metal halides, carbonyls and RuO₄), all four methods put the way from the gaseous precursor to the film too far uphill, by a mean 1.6 to 1.9 eV a molecule (47% to 57% of the mean size). Their spread doesn't show this error, and how it's shared among the steps is unknown.", "That check is of clean faces. Among spectators only two values were checked, water's binding among O on Ru and CO's barrier to burning among O on Rh (with 0.44 of a layer, against the measured 0.5), and the mean absolute error was 0.18 eV (20% of the mean size) in rev-vdW-DF2, 0.33 (37%) in r²SCAN+rVV10, 0.18 (21%) in optB88-vdW and 0.27 (30%) in RPBE. These are too few for a pass.", "A lower arrangement may exist. A fragment that is no step's reactant has seldom had such a start.", "Of 161 random states and tops on covered faces, a search twice as long from another seed found one lower by over 0.1 eV for 29 (18%), by 1.12 eV at most, and only a higher one for 25. It found one for 1 of the 2 that had none.", "In 14 random cases with no spin in the narrower cells, VASP's r²SCAN+rVV10 gave the saddles' heights over their two ends within 0.008 eV of this program's on average (1.0% of their mean size), and 0.04 eV at worst."], "outcome": "The top is a saddle that was converged on DFT's forces, with a negative curvature along its mode. DFT relaxations from its two sides gave the structures before and after it. Those could stop at 0.05 eV/Å, so either may be a shelf and no true minimum.", "top_above_the_reactants_eV": {"covered": {"rev-vdW-DF2": 0.43, "r²SCAN+rVV10": 0.43, "optB88-vdW": 0.4, "RPBE": 0.41, "range": "0.03 eV, 7% of their mean size (0.03 eV without RPBE)"}, "clean": {"rev-vdW-DF2": 0.92, "r²SCAN+rVV10": 1.19, "optB88-vdW": 0.91, "RPBE": 1.05}}, "top_above_the_products_eV": {"covered": {"rev-vdW-DF2": 0.29, "r²SCAN+rVV10": 0.24, "optB88-vdW": 0.29, "RPBE": 0.35, "range": "0.11 eV, 38% of their mean size (0.05 eV without RPBE)"}, "clean": {"rev-vdW-DF2": 0.16, "r²SCAN+rVV10": 0.16, "optB88-vdW": 0.14, "RPBE": 0.15}}, "reaction_energy_eV": {"covered": {"rev-vdW-DF2": 0.14, "r²SCAN+rVV10": 0.19, "optB88-vdW": 0.11, "RPBE": 0.06, "range": "0.13 eV, 104% of their mean size (0.08 eV without RPBE)", "signs": "agree"}, "clean": {"rev-vdW-DF2": 0.77, "r²SCAN+rVV10": 1.04, "optB88-vdW": 0.77, "RPBE": 0.9}}, "rise_of_the_top_from_the_clean_face_eV": {"rev-vdW-DF2": -1.01, "r²SCAN+rVV10": -1.23, "optB88-vdW": -0.97, "RPBE": -0.79, "range": "0.44 eV, 44% of their mean size (0.26 eV without RPBE)", "signs": "agree"}, "rates": {"about": "By transition-state theory, at kT/h over the highest in free energy of the top and the two sides, with no tunnelling, diffusion or count of equivalent paths. Where two fragments meet, a constant is per site, and is to be multiplied by both coverages. The adsorbate's atoms vibrate harmonically on a rigid slab, with imaginary modes and those under 50 cm⁻¹ raised to that, which understates the entropy of what is loosely bound. They leave out the layer's own vibrations and the entropy of its arrangements.", "°C": [200, 300, 400], "forward": {"rev-vdW-DF2_zero_point_change_to_the_top_eV": -0.01, "rev-vdW-DF2_prefactor_over_the_top_at_300_°C_per_s": "1.9e+12", "log10_rate_constant_per_s": {"rev-vdW-DF2": [7.7, 8.5, 9.1], "r²SCAN+rVV10": [7.8, 8.6, 9.1], "optB88-vdW": [8.1, 8.8, 9.4], "RPBE": [8.0, 8.7, 9.3], "range": [0.4, 0.3, 0.3], "range_without_RPBE": [0.4, 0.3, 0.3]}}, "backward": {"rev-vdW-DF2_zero_point_change_to_the_top_eV": -0.01, "rev-vdW-DF2_prefactor_over_the_top_at_300_°C_per_s": "3.2e+12", "log10_rate_constant_per_s": {"rev-vdW-DF2": [9.5, 10.0, 10.4], "r²SCAN+rVV10": [10.0, 10.4, 10.7], "optB88-vdW": [9.5, 10.0, 10.4], "RPBE": [8.8, 9.5, 9.9], "range": [1.2, 0.9, 0.8], "range_without_RPBE": [0.5, 0.4, 0.3]}}}, "in_rev-vdW-DF2": {"apart": {"TaCl*": "Ta to 4 Al and 1 Ta; Ta to a spectator's I (×2)", "Ta*": "Ta to 4 Al and 1 Ta; Ta to a spectator's I (×2)", "Cl*": "Cl to 2 Al"}, "along_the_path": {"before": {"eV_against_the_top_on_the_structures_mesh": -0.47, "parting_Ta1–Cl2_Å": 2.37, "bonded": "Ta to 4 Al and 1 Ta; Ta to a spectator's I (×2)"}, "top": {"eV_against_the_top_on_the_structures_mesh": 0.0, "parting_Ta1–Cl2_Å": 3.52, "bonded": "Ta to 5 Al and 1 Ta; Cl to 2 Al; Ta to a spectator's I (×2)"}, "after": {"eV_against_the_top_on_the_structures_mesh": -0.08, "parting_Ta1–Cl2_Å": 4.03, "bonded": "Ta to 5 Al and 1 Ta; Cl to 2 Al; Ta to a spectator's I (×2)"}}, "at_the_top": {"bonds_to_the_slab_Å": {"Ta1–Ta(s)": [2.65], "Ta1–Al(s)": [2.66, 2.87, 2.95, 3.05, 3.38], "Cl2–Al(s)": [2.28, 2.82]}, "bader_charge_e": -0.55, "bader_charges_e": {"Ta1": 0.28, "Cl2": -0.83}, "work_function_eV": {"the_layer_alone": 4.75, "with_it": 4.67}, "wavenumbers_cm-1": "74i 76 86 130 150 241", "to_the_nearest_spectators_Å": ["Ta1–I(l) 2.75", "Ta1–I(l) 2.75", "Cl2–I(l) 4.44"], "structure_Å": "Ta1 0.00 0.00 1.25; Cl2 -2.63 -2.16 2.13; Ta(s) -0.35 -0.12 -1.38; Al(s) 2.39 -0.11 -1.13; Al(s) 1.06 -2.34 -0.02; Al(s) -1.69 2.07 -0.02; Al(s) -1.66 -2.27 0.07; Al(s) 1.08 2.13 0.06; Al(s) -4.41 -2.26 -0.05; I(l) 2.08 -0.97 2.75; I(l) -1.72 1.43 2.85; I(l) -3.04 -6.58 2.41"}}, "notes_on_the_results": {"doubts": ["In rev-vdW-DF2 1 of 5 starts of TaCl* didn't stay as they were. The lowest of those bonded to a spectator, or changed or pushed off one, 0.07 eV above the given state.", "In rev-vdW-DF2 3 of 5 starts of Ta* didn't stay as they were. The lowest of those bonded to a spectator, or changed or pushed off one, 0.02 eV above the given state."]}, "run_times": ["a search for a fragment's layers with the learned potential PET-MAD (102 atoms): 1,970 s on 16 vCPUs (AMD EPYC).", "anneals by molecular dynamics, and relaxations with a learned potential, and not DFT (88 atoms): 87 s on one shared H100.", "relaxations with a learned potential, and not DFT (88 atoms): 1 s on one shared H100.", "rev-vdW-DF2 relaxation of a slab in our DFT code, 4 runs (88 atoms): 58 to 90 s each on 16 vCPUs (AMD EPYC).", "rev-vdW-DF2 single point on a slab in our DFT code, with a search for lower electronic states, 3 runs (88 to 90 atoms): 101 to 426 s each on 16 vCPUs (AMD EPYC, Intel Xeon).", "a search for a fragment's poses with the learned potential PET-MAD (86 atoms): 156 s on 16 vCPUs (AMD EPYC).", "a search for a step's saddles with the learned potential PET-MAD, 2 runs (86 to 90 atoms): 528 to 1,066 s each on 16 vCPUs (AMD EPYC, Intel Xeon).", "a search for a fragment's poses among spectators with the learned potential PET-MAD (90 atoms): 312 s on 16 vCPUs (AMD EPYC).", "rev-vdW-DF2 search for a saddle and its ends in our DFT code, with the learned potential PET-MAD choosing the steps (90 atoms): 1,424 s on 16 vCPUs (AMD EPYC).", "r²SCAN+rVV10 single point on a slab in our DFT code, with a search for lower electronic states, 2 runs (88 to 90 atoms): 188 to 316 s each on 16 vCPUs (AMD EPYC, Intel Xeon).", "optB88-vdW single point on a slab in our DFT code, with a search for lower electronic states, 2 runs (88 to 90 atoms): 77 to 163 s each on 16 vCPUs (AMD EPYC, Intel Xeon).", "RPBE single point on a slab in our DFT code, with a search for lower electronic states, 2 runs (88 to 90 atoms): 49 to 53 s each on 16 vCPUs (AMD EPYC).", "rev-vdW-DF2 force constants of an adsorbate by finite differences in our DFT code (90 atoms): 673 s on 16 vCPUs (Intel Xeon)."]}